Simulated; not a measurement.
{"formula": "YZrRh2", "space_group": "P4/mmm", "property": "electric field gradients and quadrupole couplings", "method": {"name": "r²SCAN", "program": "dft", "known_error": "In our tests on 74 crystals, 83 quadrupole couplings of various elements lay typically 10% from the measured ones, and within 25% four times in five, though small ones can be far off."}, "notes": ["The gradients are for atoms at rest. Vzz is the tensor's principal value of largest size. A coupling is the size of eQVzz/h, for the isotope's tabulated quadrupole moment Q (Stone, IAEA, INDC(NDS)-0833, 2021)."], "caution": "Some of these results are doubtful; see the notes after them.", "structure": {"cell": {"a": 4.789, "c": 3.265}, "sites": [["Y", "1a", 0, 0, 0], ["Zr", "1c", 0.5, 0.5, 0], ["Rh", "2e", 0, 0.5, 0.5]], "relaxed_in": "r²SCAN", "starting_structure": "a calculated one from the Alexandria database"}, "values": {"sites": {"Y": {"Vzz_1e21_V_per_m2": 4.78, "asymmetry": 0.0}, "Zr": {"Vzz_1e21_V_per_m2": -1.1, "asymmetry": 0.0, "Vzz_axis": "along c", "isotope": "91Zr", "quadrupole_coupling_size_MHz": 4.69, "highest_NQR_line_MHz": 1.41}, "Rh": {"Vzz_1e21_V_per_m2": 2.14, "asymmetry": 0.25}}}, "ground_state": {"method": "r²SCAN", "program": "dft", "energy_above_hull_meV_per_atom": 67, "magnetic_order": "none"}, "notes_on_the_results": {"notes": ["At Y and Rh, a coarser mesh of k-points may change the gradient by up to a quarter, or by 0.04 × 10²¹ V/m² where it is small.", "The remaining notes are on the crystal's structure and ground state.", "Another structure of this formula, one from Alexandria in space group P4/mmm too but with its atoms arranged differently, lies 50 meV per atom below the crystal."]}, "run_times": {"this_property": ["r²SCAN single point with electric field gradients (4 atoms, 13,294 k-points): 19 s on 16 vCPUs (Intel Xeon).", "r²SCAN single point with electric field gradients (4 atoms, 5,184 k-points): 36 s on 4 vCPUs (Intel Xeon).", "Together these used 7.5 vCPU-minutes."]}}